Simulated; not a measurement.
{"formula": "Ag2HfBr6", "space_group": "R-3", "property": "orbital make-up of the electronic states", "method": {"name": "r²SCAN+rVV10, with Löwdin's projections of the states", "program": "our DFT code", "known_error": "In our tests on 61 crystals, our DFT code and VASP agreed within 0.05 eV on a centre and 1 point on a share nine times in ten, but another choice of orbitals often changes a share by 10 to 60% of itself, and typically moves a centre by 0.1 eV, or by 0.3 for an early metal's d and 0.7 for a metal's p."}, "notes": ["Our DFT code projects the states on free atoms' orbitals, made orthogonal by Löwdin's method, and our own script averages over energy, so counts and shares are approximate.", "A shell's centre is the mean energy of the middle 80% of its filled states, over all its element's atoms, and its marks are the means around their 10% and 90% points. Its count includes its share of the bonds, so a formally empty shell has one too.", "Energies are from the valence-band top, and states are counted down to −12 eV, or −17 for Hf 5d and Br 4p. A shell may have gaps between its marks, so its centre is a mean and needn't be a level. Weight in a distant band can pull a mark far out, and the centre too.", "The shares of the highest filled and the lowest empty state are means over any states that are degenerate with them. Those within 0.3 eV can differ, since a flatter band nearby can outweigh that state.", "The rest of the states lies in shells that aren't named, such as most elements' outer s, or in no orbital, as between the atoms. Most metals' empty p shells aren't projected on, so their neighbours' counts and shares take in part of that weight.", "These states are calculated without spin–orbit coupling, which would split Br 4p and Hf 5d.", "The remaining notes are on the crystal's structure and ground state.", "r²SCAN+rVV10 puts Cu's and Ag's filled d levels too high, so such a compound's gap is typically 1 to 2 eV too narrow, and can close.", "With spin–orbit coupling a gap in r²SCAN+rVV10 is usually too narrow, so it needn't be nearer the real one than the gap without."], "values": {"filled_shells": {"Ag 4d": {"electrons_per_atom": 9.9, "centre_eV": -1.98, "lower_mark_eV": -3.3, "upper_mark_eV": -0.5}, "Hf 5d": {"electrons_per_atom": 2.5, "centre_eV": null, "lower_mark_eV": null, "upper_mark_eV": -1.2}, "Br 4p": {"electrons_per_atom": 5.4, "centre_eV": -2.25, "lower_mark_eV": -3.9, "upper_mark_eV": -0.4}}, "shares_within_0.3_eV_of_the_valence_band_top_percent": {"Br 4p": 65, "Ag 4d": 33, "Hf 5d": 1, "the rest": 1}, "shares_within_0.3_eV_of_the_conduction_band_bottom_percent": {"Hf 5d": 71, "Br 4p": 12, "the rest": 17}, "shares_of_the_highest_filled_state_percent": {"Br 4p": 70, "Ag 4d": 29, "the rest": 1}, "shares_of_the_lowest_empty_state_percent": {"Hf 5d": 70, "Br 4p": 8, "the rest": 22}}, "structure": {"cell": {"a": 6.863, "c": 18.431}, "sites": [["Ag", "6c", 0, 0, 0.1982], ["Hf", "3a", 0, 0, 0], ["Br", "18f", 0.0044, 0.375, 0.748]], "relaxed_in": "r²SCAN+rVV10", "starting_structure": "a calculated one from the Alexandria database"}, "ground_state": {"method": "r²SCAN+rVV10", "program": "our DFT code", "energy_above_hull_meV_per_atom": 5, "magnetic_order": "none"}, "notes_on_the_results": {"notes": ["Part of Hf 5d lies far down, among the s bands, which pull its lower mark down to −12.1 eV, and can pull its centre too, which comes out at −3.69 eV, so neither is given as a value."]}, "run_times": {"this_property": ["Our DFT code, r²SCAN+rVV10 single point with density of states (9 atoms, 5×5×5 k-mesh, 10×10×10 k-mesh for the density of states): 31 s on 16 vCPUs (Intel Xeon)."]}}